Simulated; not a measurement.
{"formula": "RbOH", "space_group": "P2_1/m", "property": "refractive index and optical absorption", "method": {"name": "r²SCAN by independent particles, moved to HSE06's gap, without excitons, local fields, phonons or spin–orbit coupling", "program": "dft", "known_error": "In our tests on 54 crystals with direct gaps over 1.2 eV, it missed the refractive index measured below the gap by 3% on average, while Abbe numbers were about a quarter too high, and absorption near the edge was often only half the measured."}, "notes": ["The remaining notes are on the crystal's structure and ground state.", "A real form can lie above another if it is made at high pressure or temperature. DFT can also misrank two forms, as r²SCAN puts rutile above anatase, and hcp Co above bcc.", "The gap in r²SCAN is typically 20 to 30% too narrow, by our tests."], "caution": "The crystal's structure or ground state is in some doubt; see the notes after the results.", "values": {"refractive_index_at_long_wavelengths": 1.53, "electronic_permittivity": 2.35, "refractive_index_at_589_nm": 1.55, "birefringence_at_long_wavelengths": 0.011, "birefringence_at_589_nm": 0.009, "abbe_number": 51, "onset_of_direct_absorption_at_1_per_μm_eV": 5.05, "onset_above_band_gap_eV": 0.12, "onset_of_direct_absorption_at_10_per_μm_eV": 6.51, "direct_absorption_at_589_nm_per_μm": 0, "efficiency_of_an_ideal_solar_cell_0.5_μm_thick_by_direct_absorption_percent": 0.0}, "structure": {"cell": {"a": 4.157, "b": 4.181, "c": 5.968, "beta": 103.64}, "sites": [["Rb", "2e", 0.1746, 0.25, 0.2877], ["O", "2e", 0.323, 0.25, 0.7678], ["H", "2e", 0.4761, 0.25, 0.9165]], "relaxed_in": "r²SCAN", "starting_structure": "a calculated one from the Materials Project"}, "ground_state": {"method": "r²SCAN", "program": "dft", "energy_above_hull_meV_per_atom": 16, "magnetic_order": "none"}, "notes_on_the_results": {"notes": ["Every transition is moved up by 1.03 eV, which makes the least direct gap 5.00 eV, as in HSE06. The band gap in HSE06 is 4.93 eV, and without phonons nothing is absorbed between the two.", "The transition across r²SCAN's least direct gap, at Γ, is allowed: its Kane energy 2|p|²/m is 1.42 eV, as a mean over polarisations.", "Some polarisation reaches 1 per μm at 5.00 eV, and at 6.35 eV all of them do, a spread of 1.35 eV. The first polarisation lies along b and the last at 41° from c, 90° apart.", "Up to 12 eV, the mean ε₂, smoothed by 0.1 eV, has peaks of 1.2 at 7.7 eV, 1.7 at 8.8 eV and 1.7 at 11.1 eV.", "The onsets share the error of HSE06's gap. In our tests on crystals other than halides to which it gave 4 to 6 eV, HSE06 missed 14 measured band gaps by 0.4 eV on average, nearly always too narrow, and 28 edges of absorption by as much, either way.", "The remaining notes are on the crystal's structure and ground state.", "The crystal lies 16 meV per atom above another structure of this formula, one from the Materials Project in space group Cmc2_1."]}, "run_times": {"this_property": ["HSE06 single point with band energies (6 atoms, 60 k-points, bands at 6 k-points): 7 s on 16 vCPUs (AMD EPYC).", "r²SCAN single point with independent-particle optics (6 atoms, 168 k-points, 84-point k-mesh for the optics, 38 bands, k·p interpolation between the k-points): 18 s on 4 vCPUs (AMD EPYC).", "r²SCAN single point with independent-particle optics (6 atoms, 168 k-points, 1 k-point for the optics, 12 empty bands): 6 s on 4 vCPUs (AMD EPYC).", "Together these used 3.5 vCPU-minutes."]}}